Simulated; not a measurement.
{"formula": "Th2S5", "space_group": "Pbcn", "property": "doping limits", "method": {"name": "r²SCAN supercells of the charged native defects, at one k-point, corrected for their size, and set against HSE06's band edges", "program": "VASP 6.6.1, with our DFT code for the band edges and the permittivity, and pydefect 0.10.1 for the correction", "known_error": "Where two crystals' limits differed by 0.75 eV or more, the one with the lower value had reached the higher measured carrier density in 26 of 26 p-type pairs, mostly against three oxides, and 36 of 47 n-type ones, and in wide gaps the limits can be too hopeful by 0.7 eV or more."}, "notes": ["The limits are from vacancies of Th and S; the vacancy of a whole S₂ group; interstitial Th and S; the antisites Th on S and S on Th. Net charges are in brackets, with any spin. The elements' usual charges are no guide here, so each is taken with its electrons paired at growing charges of both signs, up to one that is too great for it, and beyond 4 only as far as its ions' full charges lead. One that involves only Th keeps its usual charge, though. Unpaired electrons are tried where one of those states has a level for them. A listed state needn't be the defect's stable one anywhere in the gap, and at a high charge may include carriers that the host traps beside it. A defect that rebuilds its bonds in a way that wasn't calculated may cost less, which would make a limit too hopeful. No group was calculated as an interstitial. The supercell has 56 atoms, and its images lie 10.8 Å apart. There, at one mean-value k-point, away from Γ, VASP relaxed 126 defect structures with PBEsol, and then, with r²SCAN, each defect's best at each charge that it held. A relaxation stops, often at its first step in the second functional, once it is predicted to gain under 4 meV more in the first or 8 meV in the second, and that gain is counted. One that runs out of steps may have up to 50 meV left. The size correction (after Kumagai and Oba) uses a static permittivity of 18 to 33 by axis.", "A limit is the Fermi level at which the first of these native defects costs nothing, and says nothing of whether a dopant dissolves or is shallow.", "The remaining notes are on the crystal's structure and ground state.", "The gap in r²SCAN is typically 20 to 30% too narrow, by our tests."], "structure": {"cell": {"a": 7.646, "b": 10.226, "c": 7.686}, "sites": [["Th", "8d", 0.2325, 0.1461, 0.0203], ["S", "4c", 0, 0.7517, 0.25], ["S", "8d", 0.0978, 0.3986, 0.1506], ["S", "8d", 0.1381, 0.1082, 0.389]], "relaxed_in": "r²SCAN", "starting_structure": "a calculated one from the Materials Project"}, "values": {"host_band_gap_eV": 2.74, "p_type_limit_above_valence_band_eV": -0.01, "n_type_limit_below_conduction_band_eV": 1.06, "growth_for_these_limits": "the best for each doping"}, "ground_state": {"method": "r²SCAN", "program": "our DFT code", "energy_above_hull_meV_per_atom": 0, "magnetic_order": "none"}, "notes_on_the_results": {"notes": ["Aligned by the mean electrostatic potential, HSE06's valence-band top lies 0.29 eV below r²SCAN's, and its conduction-band bottom 0.33 eV above r²SCAN's, whose gap is 2.11 eV with the supercell's settings. These values leave out spin–orbit coupling, which widens the ground state's gap by 0.02 eV. HSE06 can make a gap this wide too narrow, and both limits too hopeful. In our tests the limits were up to 0.7 eV too hopeful in main-group oxides and nitrides, and the gaps fell shortest in salts, while those of titanates and a tantalate were about right. The chemical potentials are bounded by the crystal's competing phases, calculated in our DFT code with r²SCAN at 0 K. Any lower form of its own formula is ignored.", "p-type limit: −0.01 eV, counted from the valence-band top into the gap, and so inside the band. Only with the Fermi level there would the S vacancy (2+) and interstitial S (4+) cost nothing. In a gap this wide, the error in that edge leaves it open whether p-type doping is hindered. This is in the growth that favours p-type doping most, with chemical potentials, counted from the elements at 0 K, of −6.93 eV for Th and −0.04 eV for S.", "In that growth, with the Fermi level at the valence-band top, the formation energies, in the order in which the donors would pin it, are 0.03 eV for the S vacancy (2+), 0.06 eV for interstitial S (4+), 0.31 eV for interstitial S (5+, spin 1/2), 0.28 eV for the S vacancy (3+, spin 1/2), 0.58 eV for interstitial S (3+, spin 1/2), 0.82 eV for the S₂ vacancy (4+), 0.93 eV for the S₂ vacancy (3+, spin 1/2), 1.34 eV for S on Th (4+), 0.75 eV for interstitial S (2+), 0.79 eV for the S₂ vacancy (2+), 1.83 eV for S on Th (3+, spin 1/2), 3.68 eV for Th on S (6+), 4.22 eV for Th on S (5+, spin 1/2), 0.99 eV for the S vacancy (+, spin 1/2), 4.02 eV for interstitial Th (4+), 4.08 eV for Th on S (4+), 2.10 eV for S on Th (2+), 5.16 eV for interstitial Th (3+, spin 1/2), 5.17 eV for Th on S (3+, spin 1/2), 2.07 eV for interstitial S (+, spin 1/2), 2.64 eV for the S₂ vacancy (+, spin 1/2), 2.74 eV for S on Th (+, spin 1/2), 6.72 eV for Th on S (2+) and 8.50 eV for Th on S (+, spin 3/2). Where a defect costs more at a greater charge, by these energies it never takes that charge with the Fermi level in the gap. Around the S vacancy (2+), its 5 nearest S (at first 2.85 to 3.47 Å away) move by up to 0.3 Å inwards, and its 4 nearest Th (at first 2.88 to 2.95 Å away) move about 0.2 Å outwards.", "n-type limit: 1.06 eV, counted from the conduction-band bottom into the gap. With the Fermi level there, the Th vacancy (4−) costs nothing. This is in the growth that favours n-type doping most, with chemical potentials, counted from the elements at 0 K, of −6.65 eV for Th and −0.15 eV for S, in equilibrium with solid ThS₂ from Alexandria. The limit depends on how stable solid ThS₂ really is, for which only a predicted structure was used.", "In that growth, with the Fermi level at the conduction-band bottom, the formation energies, in the order in which the acceptors would pin it, are −4.24 eV for the Th vacancy (4−), −2.92 eV for S on Th (4−), −1.92 eV for the Th vacancy (3−, spin 1/2), −3.07 eV for S on Th (6−), −1.38 eV for S on Th (3−, spin 1/2), −2.21 eV for S on Th (5−, spin 1/2), −0.27 eV for S on Th (2−), −0.21 eV for the S vacancy (2−), 0.50 eV for interstitial S (4−), 0.27 eV for the S vacancy (−, spin 1/2), 0.99 eV for interstitial S (3−, spin 1/2), 0.78 eV for interstitial S (2−), 3.91 eV for the S₂ vacancy (3−, spin 1/2), 1.53 eV for S on Th (−, spin 1/2), 1.76 eV for interstitial S (−, spin 1/2), 4.25 eV for the S₂ vacancy (2−, spin 1), 10.83 eV for Th on S (4−), 9.24 eV for Th on S (3−, spin 1/2), 8.62 eV for Th on S (2−), 4.37 eV for the S₂ vacancy (−, spin 1/2) and 8.80 eV for Th on S (−, spin 1/2). Where a defect costs more at a greater charge, by these energies it never takes that charge with the Fermi level in the gap. For a lower form of Th on S (4−) there is only a rough estimate from PBEsol, by which it would pin the Fermi level later. Around the Th vacancy (4−), its 10 nearest S (at first 2.88 to 3.16 Å away) move about 0.05 Å outwards.", "The S vacancy (4+) is left out, since it doesn't hold that charge here, and takes electrons from the valence band or from distant atoms. The S vacancy (4−), the S vacancy (3−) and the S₂ vacancy (4−) are left out, since each doesn't hold that charge here, and gives electrons to the conduction band or to distant atoms. Whether a defect holds a charge was tested only in PBEsol or r²SCAN, so a state that is left out might be held with the Fermi level between r²SCAN's band edge and HSE06's. The p-type limit lies beyond r²SCAN's own band edge, so such a state could pin the Fermi level sooner. A hole or an electron in a wide orbital that is made of a band's own states is taken to move with that band's edge from r²SCAN to HSE06. The formation energies above include that change, which is 0.29 eV for the Th vacancy (3−, spin 1/2), 0.33 eV for interstitial S (3−, spin 1/2) and 0.67 eV for Th on S (3−, spin 1/2)."]}, "run_times": {"this_property": ["Our DFT code, r²SCAN single point (28 atoms, 3×3×3 k-mesh): 25 s on 4 vCPUs (Intel Xeon).", "Our DFT code, HSE06 single point with band energies (28 atoms, 3×3×3 k-mesh, bands at 5 k-points): 3.5 min on 32 vCPUs (AMD EPYC).", "Our DFT code, r²SCAN single point with band energies (28 atoms, 32 k-points, bands at 4 k-points): 40 s on 4 vCPUs (Intel Xeon).", "Our DFT code, r²SCAN DFPT Γ-point phonons, permittivity and Born charges with their ground state (28 atoms, 36 k-points, 100-point k-mesh for the density and further k-points of its own for the field's response): 7.6 min on 16 vCPUs (Intel Xeon).", "pydefect, finite-size charge corrections, 175 runs: 1 to 4 s each on 4 vCPUs, summing to 6.2 min.", "Its runs, timed or not, include those on the perfect crystal, and any on an element, but not those behind its hull of competing phases."]}}